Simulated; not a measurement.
{"material": "amorphous Al₀.₆B₀.₄O₁.₀₉N₀.₂₇ on 4H-SiC", "family": "amorphous insulators on GaN and silicon carbide", "design": {"channel": "4H-SiC", "host": "Al", "guest": "B", "share": 0.4, "nitrogen": 0.2}, "what": "one periodic stack of amorphous Al₀.₆B₀.₄O₁.₀₉N₀.₂₇ and 4H-SiC(0001), with two interfaces", "formula": "Al31B21C120H24N16O66Si120", "method": "Quenched from the melt with the learned potential PET-MAD, and partly relaxed in r²SCAN with the channel's inner planes held. The barriers use this stack's line-up, HSE06 edges for the channel, and dielectric-dependent PBE0 edges for the vibrating glass. The channel is two mirrored halves, whose backs are capped with hydrogen and face each other across a gap.", "check_against_measurements": {"summary": "Barriers for holes were compared with 18 photoemission values from three groups, mostly of simple oxides on GaN. A change of insulator within one group's values was 0.63 eV off, against 1.03 eV for predicting no change, but among the metal oxides alone it was hardly better than predicting no change. Barriers for electrons failed the same check (1.6 eV off, no better than no change), and oxynitrides, the interface's own dipole and the other properties are unchecked.", "properties": {"barrier for holes": {"bar": "missed, with an error in a change of 0.63 eV, where 0.5 was allowed and predicting no change gives 1.03", "least_change_taken_as_resolved": "0.65 eV"}}, "failed": {"barrier for electrons": "an error in a change of 1.63 eV, against a bar of 0.50 and 1.60 for predicting no change"}}, "known_limit": "Against 12 measured cases on GaN and SiC, ten of this method's conduction edges were within about 0.8 eV, as often high as low. MgO's was about 3 eV too low, and that of an oxide of Al and Ti 1.5 eV too high. So a change in the barrier for electrons between insulators was no better than predicting none.", "caveats": ["By our own rule, a cell is partly crystallised if its cations' strongest Bragg peak is over half a perfect crystal's. Glassy ones have 0.15 to 0.4 of it, and some lie between.", "The hybrid's gaps of these glasses can miss those of real films by about 2 eV either way. Silica's is 9.9 eV against a measured 8.9 (Afanas'ev and Stesmans, 2000), and MgO's barriers on GaN are 2.3 eV for holes and 0.1 for electrons, against a measured 1.2 and 2.8 (Supardan and colleagues, 2019)."], "against_photoemission": "This very pair wasn't compared. In the check's Al₂O₃ on 4H-SiC, the insulator's conduction edge over the channel's valence edge is 0.82 eV below one group's measured value, and the barrier for holes is 0.71 eV above one group's measured value. Nitrogen moves the valence edge, and this design may miss by another amount.", "quench_ps": 13.8, "partly_crystallised": false, "strongest_bragg_peak_of_the_cations": 0.172, "barriers_ev": {"electrons": 1.525, "holes": 2.356}, "r2scan_gap_at_one_k_point_ev": 2.053, "largest_force_left_ev_angstrom": 0.08, "structure_from_learned_potential": {"lattice_angstrom": [[9.228, 5.328, 0.0], [-9.228, 5.328, 0.0], [0.0, 0.0, 45.618]], "sites_fractional": [["Si", 0.0077, 0.5045, 0.6017], ["Si", 0.1614, 0.8326, 0.6003], ["Si", 0.9964, 0.0033, 0.602], ["Si", 0.1634, 0.3293, 0.6003], ["Si", 0.3342, 0.6695, 0.6005], ["Si", 0.3317, 0.1642, 0.6012], ["Si", 0.4922, 0.4932, 0.6033], ["Si", 0.6634, 0.8393, 0.6034], ["Si", 0.4955, 0.9957, 0.6007], ["Si", 0.6623, 0.3285, 0.6022], ["Si", 0.8306, 0.6663, 0.5938], ["Si", 0.8326, 0.1684, 0.6008], ["C", 0.1672, 0.6693, 0.5862], ["C", 0.3301, 0.9982, 0.5871], ["C", 0.1643, 0.1643, 0.5866], ["C", 0.3303, 0.4981, 0.5875], ["C", 0.4997, 0.8325, 0.5862], ["C", 0.5001, 0.3333, 0.5874], ["C", 0.6614, 0.6661, 0.59], ["C", 0.8307, 0.001, 0.5875], ["C", 0.6653, 0.1655, 0.5872], ["C", 0.8338, 0.499, 0.5886], ["C", 0.9952, 0.8359, 0.5866], ["C", 0.9991, 0.3337, 0.5871], ["Si", 0.1674, 0.6673, 0.5455], ["Si", 0.3331, 0.9997, 0.5458], ["Si", 0.1662, 0.1663, 0.5456], ["Si", 0.3325, 0.499, 0.546], ["Si", 0.5002, 0.8336, 0.5456], ["Si", 0.4996, 0.333, 0.5461], ["Si", 0.6647, 0.6666, 0.5459], ["Si", 0.8325, 0.0006, 0.546], ["Si", 0.6661, 0.166, 0.5459], ["Si", 0.8335, 0.4992, 0.5455], ["Si", 0.9998, 0.8347, 0.5449], ["Si", 0.0002, 0.3333, 0.5457], ["C", 0.1667, 0.5, 0.5319], ["C", 0.3333, 0.8333, 0.5319], ["C", 0.1667, 1.0, 0.5319], ["C", 0.3333, 0.3333, 0.5319], ["C", 0.5, 0.6667, 0.5319], ["C", 0.5, 0.1667, 0.5319], ["C", 0.6667, 0.5, 0.5319], ["C", 0.8333, 0.8333, 0.5319], ["C", 0.6667, 1.0, 0.5319], ["C", 0.8333, 0.3333, 0.5319], ["C", 0.0, 0.6667, 0.5319], ["C", 0.0, 0.1667, 0.5319], ["Si", 0.1667, 0.5, 0.4903], ["Si", 0.3333, 0.8333, 0.4903], ["Si", 0.1667, 1.0, 0.4903], ["Si", 0.3333, 0.3333, 0.4903], ["Si", 0.5, 0.6667, 0.4903], ["Si", 0.5, 0.1667, 0.4903], ["Si", 0.6667, 0.5, 0.4903], ["Si", 0.8333, 0.8333, 0.4903], ["Si", 0.6667, 1.0, 0.4903], ["Si", 0.8333, 0.3333, 0.4903], ["Si", 0.0, 0.6667, 0.4903], ["Si", 0.0, 0.1667, 0.4903], ["C", 0.1667, 0.6667, 0.4765], ["C", 0.3333, 0.0, 0.4765], ["C", 0.1667, 0.1667, 0.4765], ["C", 0.3333, 0.5, 0.4765], ["C", 0.5, 0.8333, 0.4765], ["C", 0.5, 0.3333, 0.4765], ["C", 0.6667, 0.6667, 0.4765], ["C", 0.8333, 0.0, 0.4765], ["C", 0.6667, 0.1667, 0.4765], ["C", 0.8333, 0.5, 0.4765], ["C", 0.0, 0.8333, 0.4765], ["C", 0.0, 0.3333, 0.4765], ["Si", 0.1667, 0.6667, 0.4351], ["Si", 0.3333, 0.0, 0.4351], ["Si", 0.1667, 0.1667, 0.4351], ["Si", 0.3333, 0.5, 0.4351], ["Si", 0.5, 0.8333, 0.4351], ["Si", 0.5, 0.3333, 0.4351], ["Si", 0.6667, 0.6667, 0.4351], ["Si", 0.8333, 0.0, 0.4351], ["Si", 0.6667, 0.1667, 0.4351], ["Si", 0.8333, 0.5, 0.4351], ["Si", 0.0, 0.8333, 0.4351], ["Si", 0.0, 0.3333, 0.4351], ["C", 1.0, 0.5, 0.4215], ["C", 0.1667, 0.8333, 0.4215], ["C", 0.0, 0.0, 0.4215], ["C", 0.1667, 0.3333, 0.4215], ["C", 0.3333, 0.6667, 0.4215], ["C", 0.3333, 0.1667, 0.4215], ["C", 0.5, 0.5, 0.4215], ["C", 0.6667, 0.8333, 0.4215], ["C", 0.5, 1.0, 0.4215], ["C", 0.6667, 0.3333, 0.4215], ["C", 0.8333, 0.6667, 0.4215], ["C", 0.8333, 0.1667, 0.4215], ["Si", 1.0, 0.5, 0.38], ["Si", 0.1667, 0.8333, 0.38], ["Si", 0.0, 0.0, 0.38], ["Si", 0.1667, 0.3333, 0.38], ["Si", 0.3333, 0.6667, 0.38], ["Si", 0.3333, 0.1667, 0.38], ["Si", 0.5, 0.5, 0.38], ["Si", 0.6667, 0.8333, 0.38], ["Si", 0.5, 1.0, 0.38], ["Si", 0.6667, 0.3333, 0.38], ["Si", 0.8333, 0.6667, 0.38], ["Si", 0.8333, 0.1667, 0.38], ["C", 0.1667, 0.6667, 0.3661], ["C", 0.3333, 0.0, 0.3661], ["C", 0.1667, 0.1667, 0.3661], ["C", 0.3333, 0.5, 0.3661], ["C", 0.5, 0.8333, 0.3661], ["C", 0.5, 0.3333, 0.3661], ["C", 0.6667, 0.6667, 0.3661], ["C", 0.8333, 0.0, 0.3661], ["C", 0.6667, 0.1667, 0.3661], ["C", 0.8333, 0.5, 0.3661], ["C", 0.0, 0.8333, 0.3661], ["C", 0.0, 0.3333, 0.3661], ["H", 0.1667, 0.6667, 0.3427], ["H", 0.3333, 0.0, 0.3427], ["H", 0.1667, 0.1667, 0.3427], ["H", 0.3333, 0.5, 0.3427], ["H", 0.5, 0.8333, 0.3427], ["H", 0.5, 0.3333, 0.3427], ["H", 0.6667, 0.6667, 0.3427], ["H", 0.8333, 0.0, 0.3427], ["H", 0.6667, 0.1667, 0.3427], ["H", 0.8333, 0.5, 0.3427], ["H", 0.0, 0.8333, 0.3427], ["H", 0.0, 0.3333, 0.3427], ["Si", 0.0112, 0.514, 0.9989], ["Si", 0.1773, 0.8467, 0.9996], ["Si", 0.998, 0.9989, 0.9998], ["Si", 0.17, 0.3324, 0.9989], ["Si", 0.337, 0.672, 0.0015], ["Si", 0.3309, 0.1662, 0.0004], ["Si", 0.5023, 0.5061, 0.0007], ["Si", 0.6689, 0.8364, 0.0009], ["Si", 0.5075, 0.0066, 0.9997], ["Si", 0.6723, 0.3428, 0.0012], ["Si", 0.8358, 0.6671, 0.002], ["Si", 0.8385, 0.1726, 0.0002], ["C", 0.1738, 0.6769, 0.0141], ["C", 0.3414, 0.0077, 0.0144], ["C", 0.1649, 0.1668, 0.014], ["C", 0.3333, 0.5018, 0.0138], ["C", 0.5034, 0.8372, 0.0143], ["C", 0.5004, 0.3368, 0.0131], ["C", 0.6706, 0.6703, 0.0146], ["C", 0.8347, 0.0032, 0.0144], ["C", 0.6716, 0.1745, 0.0137], ["C", 0.8407, 0.5051, 0.0145], ["C", 0.0033, 0.8351, 0.0136], ["C", 0.0067, 0.3413, 0.0119], ["Si", 0.1678, 0.6686, 0.0553], ["Si", 0.3349, 0.0012, 0.0553], ["Si", 0.1659, 0.1666, 0.0552], ["Si", 0.3327, 0.4998, 0.0552], ["Si", 0.5005, 0.8341, 0.0555], ["Si", 0.4997, 0.3335, 0.055], ["Si", 0.6674, 0.6675, 0.0557], ["Si", 0.8335, 0.0005, 0.0553], ["Si", 0.6672, 0.1679, 0.0551], ["Si", 0.8351, 0.5009, 0.0556], ["Si", 0.0007, 0.8336, 0.0552], ["Si", 0.0015, 0.3349, 0.0544], ["C", 0.1667, 0.5, 0.0689], ["C", 0.3333, 0.8333, 0.0689], ["C", 0.1667, 1.0, 0.0689], ["C", 0.3333, 0.3333, 0.0689], ["C", 0.5, 0.6667, 0.0689], ["C", 0.5, 0.1667, 0.0689], ["C", 0.6667, 0.5, 0.0689], ["C", 0.8333, 0.8333, 0.0689], ["C", 0.6667, 1.0, 0.0689], ["C", 0.8333, 0.3333, 0.0689], ["C", 0.0, 0.6667, 0.0689], ["C", 0.0, 0.1667, 0.0689], ["Si", 0.1667, 0.5, 0.1104], ["Si", 0.3333, 0.8333, 0.1104], ["Si", 0.1667, 1.0, 0.1104], ["Si", 0.3333, 0.3333, 0.1104], ["Si", 0.5, 0.6667, 0.1104], ["Si", 0.5, 0.1667, 0.1104], ["Si", 0.6667, 0.5, 0.1104], ["Si", 0.8333, 0.8333, 0.1104], ["Si", 0.6667, 1.0, 0.1104], ["Si", 0.8333, 0.3333, 0.1104], ["Si", 0.0, 0.6667, 0.1104], ["Si", 0.0, 0.1667, 0.1104], ["C", 0.1667, 0.6667, 0.1242], ["C", 0.3333, 0.0, 0.1242], ["C", 0.1667, 0.1667, 0.1242], ["C", 0.3333, 0.5, 0.1242], ["C", 0.5, 0.8333, 0.1242], ["C", 0.5, 0.3333, 0.1242], ["C", 0.6667, 0.6667, 0.1242], ["C", 0.8333, 0.0, 0.1242], ["C", 0.6667, 0.1667, 0.1242], ["C", 0.8333, 0.5, 0.1242], ["C", 0.0, 0.8333, 0.1242], ["C", 0.0, 0.3333, 0.1242], ["Si", 0.1667, 0.6667, 0.1656], ["Si", 0.3333, 0.0, 0.1656], ["Si", 0.1667, 0.1667, 0.1656], ["Si", 0.3333, 0.5, 0.1656], ["Si", 0.5, 0.8333, 0.1656], ["Si", 0.5, 0.3333, 0.1656], ["Si", 0.6667, 0.6667, 0.1656], ["Si", 0.8333, 0.0, 0.1656], ["Si", 0.6667, 0.1667, 0.1656], ["Si", 0.8333, 0.5, 0.1656], ["Si", 0.0, 0.8333, 0.1656], ["Si", 0.0, 0.3333, 0.1656], ["C", 1.0, 0.5, 0.1793], ["C", 0.1667, 0.8333, 0.1793], ["C", 0.0, 0.0, 0.1793], ["C", 0.1667, 0.3333, 0.1793], ["C", 0.3333, 0.6667, 0.1793], ["C", 0.3333, 0.1667, 0.1793], ["C", 0.5, 0.5, 0.1793], ["C", 0.6667, 0.8333, 0.1793], ["C", 0.5, 1.0, 0.1793], ["C", 0.6667, 0.3333, 0.1793], ["C", 0.8333, 0.6667, 0.1793], ["C", 0.8333, 0.1667, 0.1793], ["Si", 1.0, 0.5, 0.2208], ["Si", 0.1667, 0.8333, 0.2208], ["Si", 0.0, 0.0, 0.2208], ["Si", 0.1667, 0.3333, 0.2208], ["Si", 0.3333, 0.6667, 0.2208], ["Si", 0.3333, 0.1667, 0.2208], ["Si", 0.5, 0.5, 0.2208], ["Si", 0.6667, 0.8333, 0.2208], ["Si", 0.5, 1.0, 0.2208], ["Si", 0.6667, 0.3333, 0.2208], ["Si", 0.8333, 0.6667, 0.2208], ["Si", 0.8333, 0.1667, 0.2208], ["C", 0.1667, 0.6667, 0.2346], ["C", 0.3333, 0.0, 0.2346], ["C", 0.1667, 0.1667, 0.2346], ["C", 0.3333, 0.5, 0.2346], ["C", 0.5, 0.8333, 0.2346], ["C", 0.5, 0.3333, 0.2346], ["C", 0.6667, 0.6667, 0.2346], ["C", 0.8333, 0.0, 0.2346], ["C", 0.6667, 0.1667, 0.2346], ["C", 0.8333, 0.5, 0.2346], ["C", 0.0, 0.8333, 0.2346], ["C", 0.0, 0.3333, 0.2346], ["H", 0.1667, 0.6667, 0.2581], ["H", 0.3333, 0.0, 0.2581], ["H", 0.1667, 0.1667, 0.2581], ["H", 0.3333, 0.5, 0.2581], ["H", 0.5, 0.8333, 0.2581], ["H", 0.5, 0.3333, 0.2581], ["H", 0.6667, 0.6667, 0.2581], ["H", 0.8333, 0.0, 0.2581], ["H", 0.6667, 0.1667, 0.2581], ["H", 0.8333, 0.5, 0.2581], ["H", 0.0, 0.8333, 0.2581], ["H", 0.0, 0.3333, 0.2581], ["B", 0.2898, 0.2646, 0.9481], ["Al", 0.177, 0.6975, 0.7184], ["N", 0.3405, 0.7188, 0.7365], ["B", 0.1458, 0.9525, 0.7133], ["O", 0.8089, 0.7195, 0.7298], ["O", 0.8387, 0.3755, 0.6848], ["Al", 0.3184, 0.0249, 0.7518], ["Al", 0.0472, 0.7721, 0.6678], ["O", 0.5082, 0.5671, 0.8074], ["O", 0.5033, 0.5274, 0.9656], ["O", 0.7235, 0.4725, 0.7134], ["O", 0.4098, 0.1774, 0.7764], ["O", 0.9395, 0.2796, 0.7377], ["B", 0.4064, 0.6045, 0.8041], ["Al", 0.8295, 0.8249, 0.9479], ["O", 0.0377, 0.5531, 0.964], ["Al", 0.079, 0.9937, 0.8087], ["B", 0.2739, 0.0121, 0.948], ["O", 0.6918, 0.3824, 0.9659], ["O", 0.5436, 0.111, 0.8982], ["O", 0.7392, 0.3569, 0.8581], ["Al", 0.1925, 0.5876, 0.8362], ["Al", 0.0554, 0.5384, 0.892], ["O", 0.0661, 0.9154, 0.6898], ["N", 0.2066, 0.8709, 0.9625], ["O", 0.2148, 0.0898, 0.7276], ["N", 0.2067, 0.693, 0.908], ["O", 0.9513, 0.8462, 0.8309], ["O", 0.5931, 0.7922, 0.7345], ["O", 0.5933, 0.2669, 0.8172], ["O", 0.4683, 0.4733, 0.6385], ["N", 0.1865, 0.3163, 0.9603], ["B", 0.2999, 0.2311, 0.7125], ["N", 0.9556, 0.0667, 0.8063], ["Al", 0.0741, 0.2987, 0.8796], ["O", 0.7453, 0.8533, 0.8607], ["Al", 0.1886, 0.5929, 0.6591], ["O", 0.1577, 0.3088, 0.6373], ["O", 0.6547, 0.9248, 0.8178], ["O", 0.8351, 0.161, 0.9649], ["Al", 0.5477, 0.8964, 0.6609], ["O", 0.2471, 0.2465, 0.687], ["Al", 0.6859, 0.0141, 0.9494], ["O", 0.0314, 0.5116, 0.6364], ["B", 0.9158, 0.1495, 0.7238], ["O", 0.989, 0.0158, 0.6375], ["O", 0.8751, 0.1707, 0.8694], ["B", 0.3265, 0.7514, 0.8883], ["Al", 0.3996, 0.1445, 0.8142], ["O", 0.3061, 0.0224, 0.9186], ["O", 0.3299, 0.1731, 0.6363], ["O", 0.6571, 0.8527, 0.6386], ["O", 0.4958, 0.989, 0.6357], ["N", 0.1251, 0.7143, 0.8216], ["Al", 0.2267, 0.1741, 0.8653], ["O", 0.2344, 0.1353, 0.8274], ["O", 0.4642, 0.7705, 0.6892], ["Al", 0.6707, 0.5945, 0.7924], ["Al", 0.6765, 0.1956, 0.79], ["Al", 0.5514, 0.3018, 0.7447], ["O", 0.421, 0.3276, 0.7256], ["O", 0.3256, 0.7015, 0.861], ["Al", 0.7657, 0.8418, 0.7462], ["N", 0.3036, 0.1491, 0.9631], ["N", 0.0498, 0.4417, 0.8581], ["B", 0.5662, 0.9968, 0.9005], ["Al", 0.915, 0.4324, 0.7558], ["O", 0.1866, 0.8661, 0.7297], ["Al", 0.8529, 0.0057, 0.885], ["Al", 0.9423, 0.6787, 0.8383], ["B", 0.6963, 0.3958, 0.8311], ["O", 0.8166, 0.6512, 0.9636], ["O", 0.4637, 0.858, 0.8984], ["Al", 0.661, 0.7184, 0.8877], ["O", 0.7759, 0.4997, 0.9212], ["B", 0.8164, 0.4961, 0.689], ["O", 0.7256, 0.3219, 0.7618], ["Al", 0.4929, 0.6677, 0.9479], ["B", 0.4078, 0.1013, 0.8979], ["B", 0.1181, 0.3512, 0.9385], ["B", 0.3874, 0.7361, 0.7637], ["Al", 0.1937, 0.7051, 0.9467], ["O", 0.2707, 0.3586, 0.8716], ["N", 0.7617, 0.5397, 0.8218], ["O", 0.9518, 0.1846, 0.6936], ["O", 0.6704, 0.3179, 0.6374], ["B", 0.5564, 0.0856, 0.707], ["N", 0.1648, 0.8914, 0.7877], ["O", 0.0168, 0.5327, 0.7256], ["N", 0.4384, 0.7512, 0.7911], ["N", 0.6304, 0.0711, 0.6849], ["B", 0.76, 0.5051, 0.9497], ["O", 0.993, 0.6043, 0.7756], ["Al", 0.9987, 0.3827, 0.7022], ["O", 0.9375, 0.6178, 0.8753], ["O", 0.0552, 0.1082, 0.8826], ["B", 0.5533, 0.9021, 0.7985], ["O", 0.1643, 0.4707, 0.6861], ["O", 0.9753, 0.9691, 0.9646], ["O", 0.3524, 0.9692, 0.828], ["O", 0.6108, 0.5311, 0.8798], ["O", 0.7022, 0.0185, 0.9106], ["O", 0.5309, 0.0084, 0.9644], ["O", 0.8477, 0.1814, 0.6383], ["O", 0.1277, 0.8267, 0.6343], ["B", 0.476, 0.7627, 0.718], ["B", 0.9107, 0.1607, 0.8047], ["Al", 0.3231, 0.3157, 0.6532], ["O", 0.8757, 0.0253, 0.7375], ["Al", 0.7953, 0.8851, 0.8205], ["N", 0.4894, 0.1091, 0.7291], ["O", 0.3606, 0.325, 0.9234], ["O", 0.4962, 0.6319, 0.9101], ["O", 0.8773, 0.6182, 0.674], ["N", 0.8537, 0.2493, 0.8075], ["Al", 0.9959, 0.1614, 0.6564], ["Al", 0.8698, 0.2998, 0.8471], ["Al", 0.7551, 0.4938, 0.8839], ["O", 0.5503, 0.0144, 0.7846], ["B", 0.7283, 0.5776, 0.7326], ["O", 0.8127, 0.8364, 0.9105], ["O", 0.6437, 0.5075, 0.7576], ["O", 0.7651, 0.7857, 0.7852], ["N", 0.0648, 0.3807, 0.9154], ["N", 0.6651, 0.832, 0.962], ["Al", 0.7275, 0.2255, 0.6601], ["O", 0.1722, 0.7226, 0.6813], ["O", 0.2663, 0.5194, 0.8114], ["B", 0.0812, 0.7226, 0.7904], ["B", 0.233, 0.8694, 0.8149], ["Al", 0.4233, 0.4489, 0.895], ["O", 0.3812, 0.1705, 0.8761], ["O", 0.3386, 0.6769, 0.636], ["O", 0.3406, 0.6759, 0.9641]]}, "structure_after_r2scan": {"lattice_angstrom": [[9.228, 5.328, 0.0], [-9.228, 5.328, 0.0], [0.0, 0.0, 45.618]], "sites_fractional": [["Si", 0.0073, 0.5017, 0.6013], ["Si", 0.1589, 0.8295, 0.6004], ["Si", 0.9951, 0.0005, 0.6012], ["Si", 0.1612, 0.3265, 0.6001], ["Si", 0.3332, 0.6704, 0.6004], ["Si", 0.3306, 0.1627, 0.6009], ["Si", 0.4898, 0.4907, 0.6033], ["Si", 0.6623, 0.8353, 0.6029], ["Si", 0.4993, 0.998, 0.6002], ["Si", 0.6609, 0.3267, 0.6018], ["Si", 0.8303, 0.6647, 0.5943], ["Si", 0.8306, 0.1654, 0.6001], ["C", 0.1662, 0.6679, 0.586], ["C", 0.3298, 0.9962, 0.5876], ["C", 0.1638, 0.1628, 0.5862], ["C", 0.3286, 0.4981, 0.5879], ["C", 0.499, 0.8321, 0.5862], ["C", 0.4987, 0.3318, 0.5872], ["C", 0.6605, 0.6632, 0.5898], ["C", 0.8289, 0.9982, 0.5871], ["C", 0.6655, 0.1656, 0.5864], ["C", 0.8331, 0.4974, 0.5887], ["C", 0.9945, 0.8339, 0.5862], ["C", 0.9975, 0.331, 0.5869], ["Si", 0.1673, 0.6671, 0.5454], ["Si", 0.3329, 0.9991, 0.546], ["Si", 0.166, 0.166, 0.5455], ["Si", 0.3321, 0.499, 0.5462], ["Si", 0.5, 0.8335, 0.5456], ["Si", 0.4995, 0.3328, 0.5461], ["Si", 0.6648, 0.666, 0.5458], ["Si", 0.8321, 0.9999, 0.5459], ["Si", 0.6663, 0.1661, 0.5455], ["Si", 0.8335, 0.4991, 0.5456], ["Si", 0.9995, 0.8343, 0.5448], ["Si", 0.0, 0.3329, 0.5456], ["C", 0.1667, 0.5, 0.5319], ["C", 0.3333, 0.8333, 0.5319], ["C", 0.1667, 1.0, 0.5319], ["C", 0.3333, 0.3333, 0.5319], ["C", 0.5, 0.6667, 0.5319], ["C", 0.5, 0.1667, 0.5319], ["C", 0.6667, 0.5, 0.5319], ["C", 0.8333, 0.8333, 0.5319], ["C", 0.6667, 1.0, 0.5319], ["C", 0.8333, 0.3333, 0.5319], ["C", 0.0, 0.6667, 0.5319], ["C", 0.0, 0.1667, 0.5319], ["Si", 0.1667, 0.5, 0.4903], ["Si", 0.3333, 0.8333, 0.4903], ["Si", 0.1667, 1.0, 0.4903], ["Si", 0.3333, 0.3333, 0.4903], ["Si", 0.5, 0.6667, 0.4903], ["Si", 0.5, 0.1667, 0.4903], ["Si", 0.6667, 0.5, 0.4903], ["Si", 0.8333, 0.8333, 0.4903], ["Si", 0.6667, 1.0, 0.4903], ["Si", 0.8333, 0.3333, 0.4903], ["Si", 0.0, 0.6667, 0.4903], ["Si", 0.0, 0.1667, 0.4903], ["C", 0.1667, 0.6667, 0.4765], ["C", 0.3333, 0.0, 0.4765], ["C", 0.1667, 0.1667, 0.4765], ["C", 0.3333, 0.5, 0.4765], ["C", 0.5, 0.8333, 0.4765], ["C", 0.5, 0.3333, 0.4765], ["C", 0.6667, 0.6667, 0.4765], ["C", 0.8333, 0.0, 0.4765], ["C", 0.6667, 0.1667, 0.4765], ["C", 0.8333, 0.5, 0.4765], ["C", 0.0, 0.8333, 0.4765], ["C", 0.0, 0.3333, 0.4765], ["Si", 0.1667, 0.6667, 0.4351], ["Si", 0.3333, 0.0, 0.4351], ["Si", 0.1667, 0.1667, 0.4351], ["Si", 0.3333, 0.5, 0.4351], ["Si", 0.5, 0.8333, 0.4351], ["Si", 0.5, 0.3333, 0.4351], ["Si", 0.6667, 0.6667, 0.4351], ["Si", 0.8333, 0.0, 0.4351], ["Si", 0.6667, 0.1667, 0.4351], ["Si", 0.8333, 0.5, 0.4351], ["Si", 0.0, 0.8333, 0.4351], ["Si", 0.0, 0.3333, 0.4351], ["C", 1.0, 0.5, 0.4215], ["C", 0.1667, 0.8333, 0.4215], ["C", 0.0, 0.0, 0.4215], ["C", 0.1667, 0.3333, 0.4215], ["C", 0.3333, 0.6667, 0.4215], ["C", 0.3333, 0.1667, 0.4215], ["C", 0.5, 0.5, 0.4215], ["C", 0.6667, 0.8333, 0.4215], ["C", 0.5, 1.0, 0.4215], ["C", 0.6667, 0.3333, 0.4215], ["C", 0.8333, 0.6667, 0.4215], ["C", 0.8333, 0.1667, 0.4215], ["Si", 1.0, 0.5, 0.38], ["Si", 0.1667, 0.8333, 0.38], ["Si", 0.0, 0.0, 0.38], ["Si", 0.1667, 0.3333, 0.38], ["Si", 0.3333, 0.6667, 0.38], ["Si", 0.3333, 0.1667, 0.38], ["Si", 0.5, 0.5, 0.38], ["Si", 0.6667, 0.8333, 0.38], ["Si", 0.5, 1.0, 0.38], ["Si", 0.6667, 0.3333, 0.38], ["Si", 0.8333, 0.6667, 0.38], ["Si", 0.8333, 0.1667, 0.38], ["C", 0.1667, 0.6667, 0.3661], ["C", 0.3333, 0.0, 0.3661], ["C", 0.1667, 0.1667, 0.3661], ["C", 0.3333, 0.5, 0.3661], ["C", 0.5, 0.8333, 0.3661], ["C", 0.5, 0.3333, 0.3661], ["C", 0.6667, 0.6667, 0.3661], ["C", 0.8333, 0.0, 0.3661], ["C", 0.6667, 0.1667, 0.3661], ["C", 0.8333, 0.5, 0.3661], ["C", 0.0, 0.8333, 0.3661], ["C", 0.0, 0.3333, 0.3661], ["H", 0.1667, 0.6667, 0.3427], ["H", 0.3333, 0.0, 0.3427], ["H", 0.1667, 0.1667, 0.3427], ["H", 0.3333, 0.5, 0.3427], ["H", 0.5, 0.8333, 0.3427], ["H", 0.5, 0.3333, 0.3427], ["H", 0.6667, 0.6667, 0.3427], ["H", 0.8333, 0.0, 0.3427], ["H", 0.6667, 0.1667, 0.3427], ["H", 0.8333, 0.5, 0.3427], ["H", 0.0, 0.8333, 0.3427], ["H", 0.0, 0.3333, 0.3427], ["Si", 0.0092, 0.5096, 0.9986], ["Si", 0.1751, 0.8423, 0.9993], ["Si", 0.9963, 0.9953, 0.9996], ["Si", 0.1687, 0.3287, 0.999], ["Si", 0.3353, 0.6682, 0.0012], ["Si", 0.3293, 0.1621, 0.0003], ["Si", 0.5009, 0.502, 0.0006], ["Si", 0.6671, 0.8327, 0.0008], ["Si", 0.5056, 0.0029, 0.9995], ["Si", 0.6706, 0.3391, 0.001], ["Si", 0.8341, 0.6632, 0.002], ["Si", 0.8366, 0.169, 0.9997], ["C", 0.1721, 0.6729, 0.0139], ["C", 0.3397, 0.0038, 0.0142], ["C", 0.1637, 0.1634, 0.0139], ["C", 0.3324, 0.4989, 0.0137], ["C", 0.5016, 0.8338, 0.0141], ["C", 0.4991, 0.3334, 0.013], ["C", 0.6693, 0.667, 0.0145], ["C", 0.8335, 0.0005, 0.0141], ["C", 0.6703, 0.1714, 0.0135], ["C", 0.8393, 0.5017, 0.0143], ["C", 0.0019, 0.8319, 0.0134], ["C", 0.0047, 0.3376, 0.0116], ["Si", 0.1676, 0.668, 0.0551], ["Si", 0.3348, 0.0007, 0.0552], ["Si", 0.1655, 0.1659, 0.0551], ["Si", 0.3325, 0.4994, 0.0552], ["Si", 0.5002, 0.8336, 0.0554], ["Si", 0.4994, 0.3329, 0.0549], ["Si", 0.6672, 0.667, 0.0556], ["Si", 0.8333, 1.0, 0.0552], ["Si", 0.6669, 0.1674, 0.055], ["Si", 0.835, 0.5004, 0.0555], ["Si", 0.0004, 0.8329, 0.0551], ["Si", 0.0011, 0.3342, 0.0543], ["C", 0.1667, 0.5, 0.0689], ["C", 0.3333, 0.8333, 0.0689], ["C", 0.1667, 1.0, 0.0689], ["C", 0.3333, 0.3333, 0.0689], ["C", 0.5, 0.6667, 0.0689], ["C", 0.5, 0.1667, 0.0689], ["C", 0.6667, 0.5, 0.0689], ["C", 0.8333, 0.8333, 0.0689], ["C", 0.6667, 1.0, 0.0689], ["C", 0.8333, 0.3333, 0.0689], ["C", 0.0, 0.6667, 0.0689], ["C", 0.0, 0.1667, 0.0689], ["Si", 0.1667, 0.5, 0.1104], ["Si", 0.3333, 0.8333, 0.1104], ["Si", 0.1667, 1.0, 0.1104], ["Si", 0.3333, 0.3333, 0.1104], ["Si", 0.5, 0.6667, 0.1104], ["Si", 0.5, 0.1667, 0.1104], ["Si", 0.6667, 0.5, 0.1104], ["Si", 0.8333, 0.8333, 0.1104], ["Si", 0.6667, 1.0, 0.1104], ["Si", 0.8333, 0.3333, 0.1104], ["Si", 0.0, 0.6667, 0.1104], ["Si", 0.0, 0.1667, 0.1104], ["C", 0.1667, 0.6667, 0.1242], ["C", 0.3333, 0.0, 0.1242], ["C", 0.1667, 0.1667, 0.1242], ["C", 0.3333, 0.5, 0.1242], ["C", 0.5, 0.8333, 0.1242], ["C", 0.5, 0.3333, 0.1242], ["C", 0.6667, 0.6667, 0.1242], ["C", 0.8333, 0.0, 0.1242], ["C", 0.6667, 0.1667, 0.1242], ["C", 0.8333, 0.5, 0.1242], ["C", 0.0, 0.8333, 0.1242], ["C", 0.0, 0.3333, 0.1242], ["Si", 0.1667, 0.6667, 0.1656], ["Si", 0.3333, 0.0, 0.1656], ["Si", 0.1667, 0.1667, 0.1656], ["Si", 0.3333, 0.5, 0.1656], ["Si", 0.5, 0.8333, 0.1656], ["Si", 0.5, 0.3333, 0.1656], ["Si", 0.6667, 0.6667, 0.1656], ["Si", 0.8333, 0.0, 0.1656], ["Si", 0.6667, 0.1667, 0.1656], ["Si", 0.8333, 0.5, 0.1656], ["Si", 0.0, 0.8333, 0.1656], ["Si", 0.0, 0.3333, 0.1656], ["C", 1.0, 0.5, 0.1793], ["C", 0.1667, 0.8333, 0.1793], ["C", 0.0, 0.0, 0.1793], ["C", 0.1667, 0.3333, 0.1793], ["C", 0.3333, 0.6667, 0.1793], ["C", 0.3333, 0.1667, 0.1793], ["C", 0.5, 0.5, 0.1793], ["C", 0.6667, 0.8333, 0.1793], ["C", 0.5, 1.0, 0.1793], ["C", 0.6667, 0.3333, 0.1793], ["C", 0.8333, 0.6667, 0.1793], ["C", 0.8333, 0.1667, 0.1793], ["Si", 1.0, 0.5, 0.2208], ["Si", 0.1667, 0.8333, 0.2208], ["Si", 0.0, 0.0, 0.2208], ["Si", 0.1667, 0.3333, 0.2208], ["Si", 0.3333, 0.6667, 0.2208], ["Si", 0.3333, 0.1667, 0.2208], ["Si", 0.5, 0.5, 0.2208], ["Si", 0.6667, 0.8333, 0.2208], ["Si", 0.5, 1.0, 0.2208], ["Si", 0.6667, 0.3333, 0.2208], ["Si", 0.8333, 0.6667, 0.2208], ["Si", 0.8333, 0.1667, 0.2208], ["C", 0.1667, 0.6667, 0.2346], ["C", 0.3333, 0.0, 0.2346], ["C", 0.1667, 0.1667, 0.2346], ["C", 0.3333, 0.5, 0.2346], ["C", 0.5, 0.8333, 0.2346], ["C", 0.5, 0.3333, 0.2346], ["C", 0.6667, 0.6667, 0.2346], ["C", 0.8333, 0.0, 0.2346], ["C", 0.6667, 0.1667, 0.2346], ["C", 0.8333, 0.5, 0.2346], ["C", 0.0, 0.8333, 0.2346], ["C", 0.0, 0.3333, 0.2346], ["H", 0.1667, 0.6667, 0.2581], ["H", 0.3333, 0.0, 0.2581], ["H", 0.1667, 0.1667, 0.2581], ["H", 0.3333, 0.5, 0.2581], ["H", 0.5, 0.8333, 0.2581], ["H", 0.5, 0.3333, 0.2581], ["H", 0.6667, 0.6667, 0.2581], ["H", 0.8333, 0.0, 0.2581], ["H", 0.6667, 0.1667, 0.2581], ["H", 0.8333, 0.5, 0.2581], ["H", 0.0, 0.8333, 0.2581], ["H", 0.0, 0.3333, 0.2581], ["B", 0.2862, 0.2563, 0.9479], ["Al", 0.1611, 0.6794, 0.7185], ["N", 0.3264, 0.7005, 0.7358], ["B", 0.1296, 0.9339, 0.713], ["O", 0.7933, 0.6968, 0.7283], ["O", 0.8219, 0.349, 0.6828], ["Al", 0.303, 0.0041, 0.7517], ["Al", 0.0365, 0.754, 0.6673], ["O", 0.4956, 0.5426, 0.8061], ["O", 0.5007, 0.5201, 0.9653], ["O", 0.7118, 0.45, 0.7121], ["O", 0.3967, 0.1547, 0.7765], ["O", 0.9267, 0.2608, 0.7363], ["B", 0.3938, 0.5806, 0.8032], ["Al", 0.8271, 0.8185, 0.9481], ["O", 0.0346, 0.5459, 0.9635], ["Al", 0.0693, 0.9725, 0.8082], ["B", 0.2705, 0.005, 0.9479], ["O", 0.6894, 0.3761, 0.9656], ["O", 0.5378, 0.099, 0.8992], ["O", 0.7281, 0.3375, 0.8582], ["Al", 0.1808, 0.5635, 0.8353], ["Al", 0.0529, 0.5236, 0.8915], ["O", 0.0521, 0.8968, 0.6892], ["N", 0.204, 0.8638, 0.962], ["O", 0.2007, 0.0714, 0.7272], ["N", 0.2022, 0.6818, 0.9074], ["O", 0.9409, 0.8227, 0.8296], ["O", 0.5785, 0.769, 0.7342], ["O", 0.5829, 0.2452, 0.817], ["O", 0.4598, 0.4674, 0.6383], ["N", 0.185, 0.3102, 0.9602], ["B", 0.2888, 0.2135, 0.7126], ["N", 0.9453, 0.0437, 0.8054], ["Al", 0.0661, 0.2803, 0.8793], ["O", 0.741, 0.8354, 0.8604], ["Al", 0.1893, 0.5867, 0.6594], ["O", 0.1513, 0.3005, 0.6369], ["O", 0.6426, 0.8975, 0.8173], ["O", 0.8315, 0.155, 0.9643], ["Al", 0.5313, 0.8711, 0.66], ["O", 0.2408, 0.2337, 0.6869], ["Al", 0.6819, 0.0076, 0.9493], ["O", 0.0373, 0.5089, 0.6358], ["B", 0.9026, 0.1297, 0.7227], ["O", 0.9849, 0.0086, 0.6366], ["O", 0.867, 0.1503, 0.8695], ["B", 0.3184, 0.7358, 0.887], ["Al", 0.3895, 0.1228, 0.8145], ["O", 0.299, 0.0143, 0.9182], ["O", 0.3271, 0.1692, 0.6359], ["O", 0.6508, 0.8397, 0.638], ["O", 0.5211, 0.0037, 0.6356], ["N", 0.1135, 0.6899, 0.8203], ["Al", 0.2217, 0.159, 0.8649], ["O", 0.2238, 0.1136, 0.8272], ["O", 0.4511, 0.7438, 0.6885], ["Al", 0.6593, 0.5722, 0.7915], ["Al", 0.6664, 0.1726, 0.79], ["Al", 0.5378, 0.2778, 0.745], ["O", 0.4095, 0.3072, 0.7262], ["O", 0.3115, 0.6769, 0.8602], ["Al", 0.7525, 0.8199, 0.7452], ["N", 0.3005, 0.142, 0.9628], ["N", 0.0393, 0.4205, 0.8578], ["B", 0.559, 0.9833, 0.9001], ["Al", 0.901, 0.4103, 0.754], ["O", 0.1679, 0.8461, 0.7296], ["Al", 0.8485, 0.9874, 0.8846], ["Al", 0.9313, 0.6561, 0.8375], ["B", 0.6848, 0.3749, 0.8309], ["O", 0.814, 0.6453, 0.9634], ["O", 0.4571, 0.8476, 0.8946], ["Al", 0.6567, 0.7041, 0.8878], ["O", 0.7717, 0.4946, 0.921], ["B", 0.8047, 0.4717, 0.6876], ["O", 0.7136, 0.2975, 0.7615], ["Al", 0.4901, 0.6598, 0.9478], ["B", 0.4029, 0.0902, 0.8978], ["B", 0.1148, 0.3422, 0.9384], ["B", 0.3751, 0.7153, 0.7629], ["Al", 0.1901, 0.697, 0.9463], ["O", 0.2644, 0.3432, 0.8709], ["N", 0.7506, 0.5174, 0.821], ["O", 0.9418, 0.1664, 0.6926], ["O", 0.6618, 0.3079, 0.6368], ["B", 0.542, 0.0611, 0.7075], ["N", 0.1537, 0.8687, 0.787], ["O", 0.0009, 0.5124, 0.7236], ["N", 0.4267, 0.7277, 0.7902], ["N", 0.6158, 0.0436, 0.6859], ["B", 0.7572, 0.4994, 0.9497], ["O", 0.9833, 0.5822, 0.7739], ["Al", 0.9847, 0.3632, 0.7002], ["O", 0.93, 0.5981, 0.8744], ["O", 0.0501, 0.0916, 0.882], ["B", 0.5417, 0.8777, 0.7981], ["O", 0.1537, 0.4551, 0.6851], ["O", 0.9723, 0.9639, 0.9644], ["O", 0.3405, 0.946, 0.8273], ["O", 0.6036, 0.5167, 0.8793], ["O", 0.6923, 0.0015, 0.9106], ["O", 0.5276, 0.0024, 0.9641], ["O", 0.8395, 0.1712, 0.6374], ["O", 0.1203, 0.8171, 0.6343], ["B", 0.4625, 0.7397, 0.7175], ["B", 0.8999, 0.1379, 0.8051], ["Al", 0.3165, 0.3084, 0.6534], ["O", 0.8611, 0.0043, 0.7361], ["Al", 0.7855, 0.8625, 0.8197], ["N", 0.4724, 0.086, 0.7289], ["O", 0.3537, 0.3138, 0.9227], ["O", 0.4914, 0.6212, 0.9098], ["O", 0.8692, 0.5955, 0.6728], ["N", 0.8408, 0.2242, 0.8081], ["Al", 0.9867, 0.151, 0.6553], ["Al", 0.8582, 0.2781, 0.8475], ["Al", 0.7472, 0.4775, 0.8839], ["O", 0.5409, 0.9915, 0.7843], ["B", 0.7157, 0.5544, 0.7314], ["O", 0.8086, 0.824, 0.9104], ["O", 0.6337, 0.4848, 0.7568], ["O", 0.754, 0.7633, 0.784], ["N", 0.0609, 0.3675, 0.9148], ["N", 0.6623, 0.8257, 0.9617], ["Al", 0.6954, 0.1897, 0.6579], ["O", 0.1661, 0.7117, 0.6813], ["O", 0.2528, 0.4955, 0.8101], ["B", 0.0689, 0.6992, 0.7894], ["B", 0.221, 0.8462, 0.8144], ["Al", 0.4163, 0.4374, 0.8945], ["O", 0.3778, 0.1562, 0.8749], ["O", 0.3409, 0.6897, 0.6363], ["O", 0.3383, 0.6695, 0.9636]]}, "definitions": "The barrier for holes is the channel's valence edge less the insulator's, and that for electrons is the insulator's conduction edge less the channel's. By our own rule, the glass's valence edge passes over one filled level for every 20 anions, which in oxides usually puts it 0.2 to 0.7 eV under the highest, and with nitrogen can put it further. Its conduction edge passes over up to as many empty levels that are spread over fewer than ten atoms.", "run_times": ["r²SCAN and HSE06 on the channel's crystal (8 atoms): 8 s on 16 vCPUs (Intel Xeon).", "melt, quench and vibrations of the glass with PET-MAD, 6 runs (130 atoms): 1,960 to 3,435 s each on 4 vCPUs (AMD EPYC).", "r²SCAN relaxation of the glass in the DFT code, 6 runs (130 atoms): 309 to 910 s each on 16 vCPUs (Intel Xeon).", "levels of the glass in the DFT code, once with HSE06 and twice with dielectric-dependent PBE0, 6 runs (130 atoms): 255 to 357 s each on 16 vCPUs (Intel Xeon).", "melt and quench of the insulator on the channel with PET-MAD, 10 runs (302 atoms): 657 to 2,088 s each on 16 vCPUs (AMD EPYC, Intel Xeon).", "r²SCAN relaxation of the stack in the DFT code, 10 runs (398 atoms): 173 to 529 s each on 16 vCPUs (Intel Xeon)."]}